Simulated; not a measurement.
{"formula": "La6NiIr2Pt", "space_group": "R3", "property": "Mössbauer parameters", "of": {"nucleus": "193Ir"}, "method": {"name": "r²SCAN", "program": "dft", "known_error": "These runs use's own PAW data, which differ from the ground state's."}, "notes": ["Spin–orbit coupling is left out, which can move the gradients at and beside Ir and Pt. In our tests it moved some heavy elements' by next to nothing, and Bi's in Bi₂Se₃ by over half."], "structure": {"cell": {"a": 7.211, "c": 19.947}, "sites": [["La", "9b", 0.0007, 0.3423, 0], ["La", "9b", 0.0089, 0.6702, 0.5011], ["Ni", "3a", 0, 0, 0.5762], ["Ir", "3a", 0, 0, 0.4204], ["Ir", "3a", 0, 0, 0.9219], ["Pt", "3a", 0, 0, 0.0816]], "relaxed_in": "r²SCAN", "starting_structure": "a calculated one from the Alexandria database"}, "values": {"sites": {"Ir1": {"isomer_shift_mm_per_s": 3.49, "quadrupole_splitting_mm_per_s": -1.67, "Vzz_1e21_V_per_m2": -10.8, "asymmetry": 0, "Vzz_axis": "along c (towards a neighbouring Ni)"}, "Ir2": {"isomer_shift_mm_per_s": 3.46, "quadrupole_splitting_mm_per_s": -1.64, "Vzz_1e21_V_per_m2": -10.6, "asymmetry": 0, "Vzz_axis": "along c (towards a neighbouring Pt)"}}, "mean_isomer_shift_mm_per_s": 3.48}, "ground_state": {"method": "r²SCAN", "program": "dft", "energy_above_hull_meV_per_atom": 55, "magnetic_order": "none"}, "notes_on_the_results": {"notes": ["The parameters are for atoms at rest. Velocities are for the γ ray of 73 keV. The splitting has the sign of eQVzz, for the ground level's tabulated quadrupole moment Q of +751 mb (Stone, IAEA, INDC(NDS)-0833, 2021). A site's number counts its element's sites in the structure's order.", "By Löwdin's projections in the DFT code, Ir1's d orbitals hold 8.12 electrons, and dxy + dx²−y² − (dxz + dyz)/2 − dz² is +0.04, with z along the axis of Vzz; Ir2's d orbitals hold 8.12 electrons, and dxy + dx²−y² − (dxz + dyz)/2 − dz² is +0.02, with z along the axis of Vzz. These counts move charge from anions to cations, so they compare only between sites with like neighbours, and to about 0.03 electron. A positive imbalance makes Vzz more positive, but uneven p orbitals, which aren't counted, often outweigh it.", "The isomer shift is against Ir metal, from the density at the nucleus by a straight line that is fitted to the measured shifts of 7 sites. So few sites make the known error itself unsure, and five of them are complex ions, which we calculated in salts of our own choice."]}, "run_times": {"this_property": ["r²SCAN single point with electric field gradients (10 atoms, 12×12×12 k-mesh): 1.9 min on 16 vCPUs (Intel Xeon).", "r²SCAN single point with electric field gradients on a coarser k-mesh as a check (10 atoms, 9×9×9 k-mesh): 5.6 min on 4 vCPUs (Intel Xeon).", "r²SCAN single point (10 atoms, 7×7×7 k-mesh): 29 s on 16 vCPUs (AMD EPYC).", "Together these used 61 vCPU-minutes."]}}